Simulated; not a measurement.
{"formula": "Hf4InC2Te", "space_group": "P-6m2", "property": "electric field gradients and quadrupole couplings", "method": {"name": "r²SCAN", "program": "dft", "known_error": "In our tests on 74 crystals, 83 quadrupole couplings of various elements lay typically 10% from the measured ones, and within 25% four times in five, though small ones can be far off."}, "notes": ["The gradients are for atoms at rest. Vzz is the tensor's principal value of largest size. A coupling is the size of eQVzz/h, for the isotope's tabulated quadrupole moment Q (Stone, IAEA, INDC(NDS)-0833, 2021). A site's number counts its element's sites in the structure's order.", "Spin–orbit coupling is left out, which can move the gradients at and beside Hf, In and Te. In our tests it moved some heavy elements' by next to nothing, and Bi's in Bi₂Se₃ by over half."], "caution": "Some of these results are doubtful; see the notes after them.", "structure": {"cell": {"a": 3.414, "c": 13.936}, "sites": [["Hf", "2g", 0, 0, 0.3458], ["Hf", "2h", "1/3", "2/3", 0.1752], ["In", "1a", 0, 0, 0], ["C", "2i", "2/3", "1/3", 0.2599], ["Te", "1d", "1/3", "2/3", 0.5]], "relaxed_in": "r²SCAN", "starting_structure": "a calculated one from the Open Quantum Materials Database"}, "values": {"sites": {"Hf1": {"Vzz_1e21_V_per_m2": 8.64, "asymmetry": 0.0, "isotope": "177Hf", "quadrupole_coupling_size_MHz": 704, "highest_NQR_line_MHz": 151}, "Hf2": {"Vzz_1e21_V_per_m2": 9.79, "asymmetry": 0.0, "isotope": "177Hf", "quadrupole_coupling_size_MHz": 798, "highest_NQR_line_MHz": 171}, "In": {"Vzz_1e21_V_per_m2": -27.2, "asymmetry": 0.0, "Vzz_axis": "along c", "isotope": "115In", "quadrupole_coupling_size_MHz": 507, "highest_NQR_line_MHz": 84.5}, "C": {"Vzz_1e21_V_per_m2": 0.13, "asymmetry": 0.0}, "Te": {"Vzz_1e21_V_per_m2": 16.6, "asymmetry": 0.0}}}, "ground_state": {"method": "r²SCAN", "program": "dft", "energy_above_hull_meV_per_atom": 50, "magnetic_order": "none"}, "notes_on_the_results": {"notes": ["By Löwdin's projections, In's p orbital along the axis of Vzz holds 1.07 electrons, and the two across it 0.62 each on average. These counts move charge from anions to cations, so they compare only between sites with like neighbours, and to about 0.03 electron. In our tests such counts followed large changes of a gradient, but not always those of about 10%.", "At Hf1, Hf2, C and Te, a coarser mesh of k-points may change the gradient by up to a quarter, or by 0.04 × 10²¹ V/m² where it is small."]}, "run_times": {"this_property": ["r²SCAN single point with electric field gradients (8 atoms, 3,456 k-points): 25 s on 16 vCPUs (AMD EPYC).", "r²SCAN single point with electric field gradients (8 atoms, 1,805 k-points): 44 s on 4 vCPUs (AMD EPYC).", "r²SCAN single point (8 atoms, 900 k-points): 39 s on 4 vCPUs (AMD EPYC).", "Together these used 12 vCPU-minutes."]}}